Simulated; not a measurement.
{"formula": "C18H22Cl4N6O4Pt", "space_group": "P-1", "property": "band gap", "method": {"name": "HSE06, without phonons or spin–orbit coupling, but for the values that name the coupling", "program": "dft", "known_error": ""}, "notes": ["If this gap lies between the filled and the empty d levels of Pt, excitations within that shell can absorb light far below it.", "The change that spin–orbit coupling makes to the gap is from HSE06 made self-consistent with it.", "Coordinates of k are in the reciprocal axes of the conventional cell."], "structure": {"cell": {"a": 6.445, "b": 7.915, "c": 11.905, "alpha": 73.51, "beta": 82.39, "gamma": 76.73}, "sites": [["Pt", "1a", 0, 0, 0], ["C", "2i", 0.1946, 0.7121, 0.6831], ["C", "2i", 0.2037, 0.8467, 0.5786], ["C", "2i", 0.2104, 0.535, 0.6807], ["C", "2i", 0.2265, 0.8059, 0.471], ["C", "2i", 0.2343, 0.4988, 0.5718], ["C", "2i", 0.2409, 0.6305, 0.4663], ["C", "2i", 0.3172, 0.8227, 0.8286], ["C", "2i", 0.3538, 0.4109, 0.1811], ["C", "2i", 0.4576, 0.2117, 0.2236], ["O", "2i", 0.2643, 0.2814, 0.4729], ["O", "2i", 0.2921, 0.1944, 0.6609], ["N", "2i", 0.1709, 0.7573, 0.7922], ["N", "2i", 0.2646, 0.3118, 0.5685], ["N", "2i", 0.2735, 0.9023, 0.9132], ["H", "2i", 0.0289, 0.7559, 0.8411], ["H", "2i", 0.1952, 0.9832, 0.5823], ["H", "2i", 0.1918, 0.4366, 0.2215], ["H", "2i", 0.2072, 0.4275, 0.7607], ["H", "2i", 0.2335, 0.9112, 0.3902], ["H", "2i", 0.2594, 0.5952, 0.3837], ["H", "2i", 0.3449, 0.4525, 0.086], ["H", "2i", 0.3695, 0.1269, 0.1989], ["H", "2i", 0.4033, 0.9338, 0.9357], ["H", "2i", 0.442, 0.497, 0.2041], ["H", "2i", 0.4576, 0.1716, 0.3191], ["Cl", "2i", 0.145, 0.2537, 0.9759], ["Cl", "2i", 0.1734, 0.8672, 0.1728]], "relaxed_in": "r²SCAN+rVV10", "starting_structure": "a measured one from the Crystallography Open Database"}, "values": {"band_gap_eV": 3.26, "gap_type": "direct", "valence_top_at": "zone-boundary point k = (0, 0.5, 0)", "conduction_bottom_at": "zone-boundary point k = (0, 0.5, 0)", "least_direct_gap_eV": 3.26, "band_gap_with_spin_orbit_eV": 3.25, "least_direct_gap_with_spin_orbit_eV": 3.25}, "ground_state": {"method": "r²SCAN+rVV10", "program": "dft", "energy_above_hull_meV_per_atom": 342, "band_gap_eV": 2.2, "band_gap_with_spin_orbit_eV": 2.18, "magnetic_order": "none"}, "run_times": {"this_property": ["HSE06 single point with band energies (55 atoms, 18 k-points, bands at 8 k-points): 50 s on 32 vCPUs (Intel Xeon).", "HSE06 single point with band energies (55 atoms, 8 k-points, bands at 1 k-point): 14 s on 16 vCPUs (AMD EPYC).", "HSE06+SOC single point with band energies (55 atoms, 8 k-points, bands at 1 k-point): 89 s on 32 vCPUs (Intel Xeon).", "Together these used 78 vCPU-minutes."]}}